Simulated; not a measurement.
{"formula": "TiB2", "space_group": "P6/mmm", "property": "relaxed structure and ground state", "method": {"name": "revPBE", "program": "dft", "in_general": "The crystal is relaxed with density functional theory in a plane-wave PAW code, using revPBE, a GGA functional, with spin. DFT starts from a learned potential's guess (PET-MAD or PET-OMat) where that lies near the starting structure, and from the starting structure too where the guess goes far. A few collinear magnetic orders are tried wherever a moment survives, and the relaxation keeps the starting symmetry unless such an order lowers it. All this is at 0 K, for perfectly ordered crystals, without zero-point energy, spin–orbit coupling, a Hubbard U or long-range dispersion forces."}, "structure": {"cell": {"a": 3.045, "c": 3.241}, "sites": [["Ti", "1a", 0, 0, 0], ["B", "2d", "1/3", "2/3", 0.5]], "relaxed_in": "revPBE", "starting_structure": "a measured one from the Crystallography Open Database", "before_relaxation": {"space_group": "P6/mmm", "cell": {"a": 3.029, "c": 3.228}, "sites": [["Ti", "1a", 0, 0, 0], ["B", "2d", "1/3", "2/3", 0.5]]}}, "values": {"volume_Å3_per_atom": 8.67, "density_g_per_cm3": 4.43, "formation_energy_eV_per_atom": -1.044, "band_gap_eV": 0.0, "magnetic_order": "none"}, "measured": ["Measured at an unlisted temperature: a = 3.029 Å and c = 3.228 Å (Möhr et al., Zeitschrift für anorganische und allgemeine Chemie, 1996; COD 2002799). The relaxed volume is 1.5% larger."], "notes_on_the_results": {"notes": ["Relaxed TiB₂: space group P6/mmm, 3 atoms in the primitive cell, 8.67 Å³ per atom, 4.43 g/cm³", "Neighbours: Ti has 12 B at 2.39 Å and 8 Ti (6 at 3.05 and 2 at 3.24 Å). B has 3 B at 1.76 Å and 6 Ti at 2.39 Å.", "Formation energy: −1.044 eV per atom, from hcp Ti (space group P6_3/mmc) and α-rhombohedral B (space group R-3m).", "Magnetism: no moments. No lower state came from starting with parallel spins.", "Band gap (revPBE): none, so it is a metal. Its electrons could fill whole bands, but these overlap the next by at least 0.81 eV. The density of states at the Fermi level, averaged over about 0.1 eV, is 0.14 per eV per atom."]}, "run_times": {"this_calculation": ["revPBE single point, 4 runs (3 atoms): from 1 s (448 k-points, spin-polarised) to 3 s (1,584 k-points, spin-polarised, light settings) on 4 vCPUs, summing to 8 s.", "revPBE relaxation, 2 runs (3 atoms, 5 steps): 4 s (12×12×12 k-mesh) and 12 s (9,680 k-points) on 4 vCPUs (AMD EPYC).", "revPBE single point with band energies, 4 runs (3 atoms, 2,028 k-points): from 1 s (bands at 42 k-points) to 4 s (bands at 1,750 k-points) on 4 vCPUs, summing to 8 s.", "Together these used 2.1 vCPU-minutes."]}}